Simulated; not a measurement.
{"formula": "NiRhGe", "space_group": "Pnma", "property": "orbital make-up of the electronic states", "method": {"name": "r²SCAN, with Löwdin's projections of the states", "program": "our DFT code", "known_error": "In our tests on 61 crystals, our DFT code and VASP agreed within 0.05 eV on a centre and 1 point on a share nine times in ten, but another choice of orbitals often changes a share by 10 to 60% of itself, and typically moves a centre by 0.1 eV, or by 0.3 for an early metal's d and 0.7 for a metal's p."}, "notes": ["Our DFT code projects the states on free atoms' orbitals, made orthogonal by Löwdin's method, and our own script averages over energy, so counts and shares are approximate.", "A shell's centre is the mean energy of the middle 80% of its filled states, over all its element's atoms, and its marks are the means around their 10% and 90% points. Its count includes its share of the bonds, so a formally empty shell has one too.", "Energies are from the Fermi level, and states are counted down to −12 eV, or −17 for Ge 4s and Ge 4p. A shell may have gaps between its marks, so its centre is a mean and needn't be a level. Weight in a distant band can pull a mark far out, and the centre too.", "Densities of states are of both spins, and are converged to about 5%, except beside narrow peaks and in dips. Those at the Fermi level are averaged over about 0.1 eV, so beside a steep edge they take in its tail.", "The rest of the states lies in shells that aren't named, such as most elements' outer s, or in no orbital, as between the atoms. Most metals' empty p shells aren't projected on, so their neighbours' counts and shares take in part of that weight."], "values": {"filled_shells": {"Ni 3d": {"electrons_per_atom": 8.9, "centre_eV": -1.89, "lower_mark_eV": -3.8, "upper_mark_eV": -0.6}, "Rh 4d": {"electrons_per_atom": 8.4, "centre_eV": -2.58, "lower_mark_eV": -5.1, "upper_mark_eV": -0.6}, "Ge 4s": {"electrons_per_atom": 1.4, "centre_eV": -9.89, "lower_mark_eV": -11.2, "upper_mark_eV": -5.5}, "Ge 4p": {"electrons_per_atom": 2.9, "centre_eV": -4.49, "lower_mark_eV": -6.5, "upper_mark_eV": -1.9}}, "states_at_the_fermi_level_per_eV_per_atom": 0.67, "mean_states_per_eV_per_atom_in_ranges_from_the_fermi_level": {"−1.5 to 0 eV": 1.48, "−0.3 to 0 eV": 0.78, "0 to 0.3 eV": 0.42, "0 to 1.5 eV": 0.31}, "shares_at_the_fermi_level_percent": {"Rh 4d": 41, "Ni 3d": 39, "Ge 4p": 14, "Ge 4s": 2, "the rest": 4}, "states_at_the_fermi_level_per_eV_per_atom_of_its_element": {"Ni 3d": 0.79, "Rh 4d": 0.82, "Ge 4s": 0.041, "Ge 4p": 0.28}}, "structure": {"cell": {"a": 5.718, "b": 3.742, "c": 7.175}, "sites": [["Ni", "4c", 0.1449, 0.25, 0.0576], ["Rh", "4c", 0.0405, 0.25, 0.683], ["Ge", "4c", 0.2457, 0.25, 0.375]], "relaxed_in": "r²SCAN", "starting_structure": "a calculated one from the Open Quantum Materials Database"}, "ground_state": {"method": "r²SCAN", "program": "our DFT code", "energy_above_hull_meV_per_atom": 0, "magnetic_order": "none"}, "notes_on_the_results": {"notes": ["Within 1.5 eV of the Fermi level the density of states, per eV and atom and averaged over about 0.1 eV, is highest (2.31) at −1.45 eV. It stays above half of that from −1.98 to −0.33 eV, which reaches beyond those 1.5 eV. Within 1.5 eV of the Fermi level it is lowest (0.18) at +0.90 eV."]}, "run_times": {"this_property": ["Our DFT code, r²SCAN single point with density of states (12 atoms, 300 k-points, 1,944-point k-mesh for the density of states): 43 s on 16 vCPUs (AMD EPYC)."]}}